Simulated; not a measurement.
{"material": "amorphous Y₀.₇Ta₀.₃O₁.₈ on GaN", "family": "amorphous insulators on GaN and silicon carbide", "design": {"channel": "GaN", "host": "Y", "guest": "Ta", "share": 0.3, "nitrogen": 0}, "what": "one periodic stack of amorphous Y₀.₇Ta₀.₃O₁.₈ and GaN(0001), with two interfaces", "formula": "Ga120Ta11Y25H18N120O74", "method": "Quenched from the melt with the learned potential PET-MAD, and partly relaxed in r²SCAN with the channel's inner planes held. The barriers use this stack's line-up, HSE06 edges for the channel, and dielectric-dependent PBE0 edges for the vibrating glass. The channel is two mirrored halves, whose backs are capped with hydrogen and face each other across a gap.", "check_against_measurements": {"summary": "Barriers for holes were compared with 18 photoemission values from three groups, mostly of simple oxides on GaN. A change of insulator within one group's values was 0.63 eV off, against 1.03 eV for predicting no change, but among the metal oxides alone it was hardly better than predicting no change. Barriers for electrons failed the same check (1.6 eV off, no better than no change), and oxynitrides, the interface's own dipole and the other properties are unchecked.", "properties": {"barrier for holes": {"bar": "missed, with an error in a change of 0.63 eV, where 0.5 was allowed and predicting no change gives 1.03", "least_change_taken_as_resolved": "0.65 eV"}}, "failed": {"barrier for electrons": "an error in a change of 1.63 eV, against a bar of 0.50 and 1.60 for predicting no change"}}, "known_limit": "Against 12 measured cases on GaN and SiC, ten of this method's conduction edges were within about 0.8 eV, as often high as low. MgO's was about 3 eV too low, and that of an oxide of Al and Ti 1.5 eV too high. So a change in the barrier for electrons between insulators was no better than predicting none.", "caveats": ["By our own rule, a cell is partly crystallised if its cations' strongest Bragg peak is over half a perfect crystal's. Glassy ones have 0.15 to 0.4 of it, and some lie between.", "The hybrid's gaps of these glasses can miss those of real films by about 2 eV either way. Silica's is 9.9 eV against a measured 8.9 (Afanas'ev and Stesmans, 2000), and MgO's barriers on GaN are 2.3 eV for holes and 0.1 for electrons, against a measured 1.2 and 2.8 (Supardan and colleagues, 2019)."], "quench_ps": 13.8, "partly_crystallised": false, "strongest_bragg_peak_of_the_cations": 0.3, "barriers_ev": {"electrons": 1.738, "holes": 0.981}, "r2scan_gap_at_one_k_point_ev": 2.353, "largest_force_left_ev_angstrom": 0.124, "structure_from_learned_potential": {"lattice_angstrom": [[9.567, 5.524, 0.0], [-9.567, 5.524, 0.0], [0.0, 0.0, 45.322]], "sites_fractional": [["Ga", 0.9988, 0.4934, 0.6197], ["Ga", 0.1655, 0.8277, 0.6185], ["Ga", 0.0079, 0.9984, 0.6171], ["Ga", 0.1675, 0.3247, 0.6165], ["Ga", 0.3341, 0.6664, 0.6179], ["Ga", 0.3357, 0.1609, 0.6167], ["Ga", 0.5009, 0.4965, 0.611], ["Ga", 0.6622, 0.8274, 0.6195], ["Ga", 0.5021, 0.9953, 0.6226], ["Ga", 0.6659, 0.3285, 0.62], ["Ga", 0.8349, 0.6658, 0.6208], ["Ga", 0.8356, 0.1561, 0.6256], ["N", 0.1647, 0.6607, 0.6046], ["N", 0.3359, 0.9934, 0.6052], ["N", 0.1714, 0.1634, 0.6027], ["N", 0.333, 0.4967, 0.6041], ["N", 0.5003, 0.8324, 0.6047], ["N", 0.5011, 0.3298, 0.6036], ["N", 0.6678, 0.6638, 0.6044], ["N", 0.8345, 0.9935, 0.6061], ["N", 0.6706, 0.1618, 0.6075], ["N", 0.8327, 0.4973, 0.6058], ["N", 0.9999, 0.8281, 0.6042], ["N", 0.9983, 0.324, 0.6061], ["Ga", 0.1657, 0.6657, 0.5618], ["Ga", 0.3342, 0.998, 0.5621], ["Ga", 0.167, 0.1659, 0.5605], ["Ga", 0.3319, 0.5, 0.5606], ["Ga", 0.5005, 0.8344, 0.562], ["Ga", 0.5007, 0.3314, 0.5605], ["Ga", 0.6693, 0.6688, 0.5611], ["Ga", 0.8335, 0.0004, 0.5628], ["Ga", 0.6678, 0.1651, 0.5636], ["Ga", 0.8333, 0.4999, 0.5626], ["Ga", 0.9999, 0.8324, 0.5616], ["Ga", 0.9979, 0.3311, 0.5627], ["N", 0.0, 0.5, 0.5476], ["N", 0.1667, 0.8333, 0.5476], ["N", 0.0, 0.0, 0.5476], ["N", 0.1667, 0.3333, 0.5476], ["N", 0.3333, 0.6667, 0.5476], ["N", 0.3333, 0.1667, 0.5476], ["N", 0.5, 0.5, 0.5476], ["N", 0.6667, 0.8333, 0.5476], ["N", 0.5, 0.0, 0.5476], ["N", 0.6667, 0.3333, 0.5476], ["N", 0.8333, 0.6667, 0.5476], ["N", 0.8333, 0.1667, 0.5476], ["Ga", 0.0, 0.5, 0.5045], ["Ga", 0.1667, 0.8333, 0.5045], ["Ga", 0.0, 0.0, 0.5045], ["Ga", 0.1667, 0.3333, 0.5045], ["Ga", 0.3333, 0.6667, 0.5045], ["Ga", 0.3333, 0.1667, 0.5045], ["Ga", 0.5, 0.5, 0.5045], ["Ga", 0.6667, 0.8333, 0.5045], ["Ga", 0.5, 0.0, 0.5045], ["Ga", 0.6667, 0.3333, 0.5045], ["Ga", 0.8333, 0.6667, 0.5045], ["Ga", 0.8333, 0.1667, 0.5045], ["N", 0.1667, 0.6667, 0.4903], ["N", 0.3333, 1.0, 0.4903], ["N", 0.1667, 0.1667, 0.4903], ["N", 0.3333, 0.5, 0.4903], ["N", 0.5, 0.8333, 0.4903], ["N", 0.5, 0.3333, 0.4903], ["N", 0.6667, 0.6667, 0.4903], ["N", 0.8333, 1.0, 0.4903], ["N", 0.6667, 0.1667, 0.4903], ["N", 0.8333, 0.5, 0.4903], ["N", 0.0, 0.8333, 0.4903], ["N", 1.0, 0.3333, 0.4903], ["Ga", 0.1667, 0.6667, 0.4472], ["Ga", 0.3333, 1.0, 0.4472], ["Ga", 0.1667, 0.1667, 0.4472], ["Ga", 0.3333, 0.5, 0.4472], ["Ga", 0.5, 0.8333, 0.4472], ["Ga", 0.5, 0.3333, 0.4472], ["Ga", 0.6667, 0.6667, 0.4472], ["Ga", 0.8333, 1.0, 0.4472], ["Ga", 0.6667, 0.1667, 0.4472], ["Ga", 0.8333, 0.5, 0.4472], ["Ga", 0.0, 0.8333, 0.4472], ["Ga", 1.0, 0.3333, 0.4472], ["N", 0.0, 0.5, 0.433], ["N", 0.1667, 0.8333, 0.433], ["N", 0.0, 0.0, 0.433], ["N", 0.1667, 0.3333, 0.433], ["N", 0.3333, 0.6667, 0.433], ["N", 0.3333, 0.1667, 0.433], ["N", 0.5, 0.5, 0.433], ["N", 0.6667, 0.8333, 0.433], ["N", 0.5, 0.0, 0.433], ["N", 0.6667, 0.3333, 0.433], ["N", 0.8333, 0.6667, 0.433], ["N", 0.8333, 0.1667, 0.433], ["Ga", 0.0, 0.5, 0.3899], ["Ga", 0.1667, 0.8333, 0.3899], ["Ga", 0.0, 0.0, 0.3899], ["Ga", 0.1667, 0.3333, 0.3899], ["Ga", 0.3333, 0.6667, 0.3899], ["Ga", 0.3333, 0.1667, 0.3899], ["Ga", 0.5, 0.5, 0.3899], ["Ga", 0.6667, 0.8333, 0.3899], ["Ga", 0.5, 0.0, 0.3899], ["Ga", 0.6667, 0.3333, 0.3899], ["Ga", 0.8333, 0.6667, 0.3899], ["Ga", 0.8333, 0.1667, 0.3899], ["N", 0.1667, 0.6667, 0.3757], ["N", 0.3333, 1.0, 0.3757], ["N", 0.1667, 0.1667, 0.3757], ["N", 0.3333, 0.5, 0.3757], ["N", 0.5, 0.8333, 0.3757], ["N", 0.5, 0.3333, 0.3757], ["N", 0.6667, 0.6667, 0.3757], ["N", 0.8333, 1.0, 0.3757], ["N", 0.6667, 0.1667, 0.3757], ["N", 0.8333, 0.5, 0.3757], ["N", 0.0, 0.8333, 0.3757], ["N", 1.0, 0.3333, 0.3757], ["H", 0.3333, 1.0, 0.3532], ["H", 0.1667, 0.1667, 0.3532], ["H", 0.3333, 0.5, 0.3532], ["H", 0.5, 0.8333, 0.3532], ["H", 0.6667, 0.6667, 0.3532], ["H", 0.6667, 0.1667, 0.3532], ["H", 0.8333, 0.5, 0.3532], ["H", 0.0, 0.8333, 0.3532], ["H", 1.0, 0.3333, 0.3532], ["Ga", 0.0011, 0.5078, 0.0015], ["Ga", 0.1707, 0.8407, 0.0009], ["Ga", 0.997, 0.0038, 0.9986], ["Ga", 0.174, 0.3368, 0.9992], ["Ga", 0.3285, 0.6655, 0.0002], ["Ga", 0.335, 0.1722, 0.0018], ["Ga", 0.5086, 0.512, 0.9986], ["Ga", 0.6626, 0.8396, 0.9997], ["Ga", 0.503, 0.0035, 0.9974], ["Ga", 0.6653, 0.3348, 0.0078], ["Ga", 0.8337, 0.6716, 0.0025], ["Ga", 0.84, 0.1787, 0.999], ["N", 0.1659, 0.6732, 0.0152], ["N", 0.3379, 0.0047, 0.0137], ["N", 0.1656, 0.168, 0.0143], ["N", 0.339, 0.5035, 0.014], ["N", 0.4947, 0.8361, 0.014], ["N", 0.5025, 0.3423, 0.0152], ["N", 0.6702, 0.6758, 0.0147], ["N", 0.8306, 0.0072, 0.0135], ["N", 0.6668, 0.1681, 0.0142], ["N", 0.8324, 0.5024, 0.0153], ["N", 0.0026, 0.8385, 0.0142], ["N", 0.0087, 0.3432, 0.0138], ["Ga", 0.1674, 0.668, 0.0577], ["Ga", 0.3346, 0.0001, 0.057], ["Ga", 0.1656, 0.1666, 0.0571], ["Ga", 0.334, 0.5003, 0.0569], ["Ga", 0.4992, 0.8336, 0.0568], ["Ga", 0.4989, 0.335, 0.0583], ["Ga", 0.6662, 0.6678, 0.0574], ["Ga", 0.8329, 0.0006, 0.0566], ["Ga", 0.6664, 0.1643, 0.0577], ["Ga", 0.8348, 0.5015, 0.0587], ["Ga", 0.0012, 0.8351, 0.0573], ["Ga", 0.0017, 0.3343, 0.057], ["N", 0.0, 0.5, 0.0714], ["N", 0.1667, 0.8333, 0.0714], ["N", 0.0, 0.0, 0.0714], ["N", 0.1667, 0.3333, 0.0714], ["N", 0.3333, 0.6667, 0.0714], ["N", 0.3333, 0.1667, 0.0714], ["N", 0.5, 0.5, 0.0714], ["N", 0.6667, 0.8333, 0.0714], ["N", 0.5, 0.0, 0.0714], ["N", 0.6667, 0.3333, 0.0714], ["N", 0.8333, 0.6667, 0.0714], ["N", 0.8333, 0.1667, 0.0714], ["Ga", 0.0, 0.5, 0.1146], ["Ga", 0.1667, 0.8333, 0.1146], ["Ga", 0.0, 0.0, 0.1146], ["Ga", 0.1667, 0.3333, 0.1146], ["Ga", 0.3333, 0.6667, 0.1146], ["Ga", 0.3333, 0.1667, 0.1146], ["Ga", 0.5, 0.5, 0.1146], ["Ga", 0.6667, 0.8333, 0.1146], ["Ga", 0.5, 0.0, 0.1146], ["Ga", 0.6667, 0.3333, 0.1146], ["Ga", 0.8333, 0.6667, 0.1146], ["Ga", 0.8333, 0.1667, 0.1146], ["N", 0.1667, 0.6667, 0.1287], ["N", 0.3333, 1.0, 0.1287], ["N", 0.1667, 0.1667, 0.1287], ["N", 0.3333, 0.5, 0.1287], ["N", 0.5, 0.8333, 0.1287], ["N", 0.5, 0.3333, 0.1287], ["N", 0.6667, 0.6667, 0.1287], ["N", 0.8333, 1.0, 0.1287], ["N", 0.6667, 0.1667, 0.1287], ["N", 0.8333, 0.5, 0.1287], ["N", 0.0, 0.8333, 0.1287], ["N", 1.0, 0.3333, 0.1287], ["Ga", 0.1667, 0.6667, 0.1719], ["Ga", 0.3333, 1.0, 0.1719], ["Ga", 0.1667, 0.1667, 0.1719], ["Ga", 0.3333, 0.5, 0.1719], ["Ga", 0.5, 0.8333, 0.1719], ["Ga", 0.5, 0.3333, 0.1719], ["Ga", 0.6667, 0.6667, 0.1719], ["Ga", 0.8333, 1.0, 0.1719], ["Ga", 0.6667, 0.1667, 0.1719], ["Ga", 0.8333, 0.5, 0.1719], ["Ga", 0.0, 0.8333, 0.1719], ["Ga", 1.0, 0.3333, 0.1719], ["N", 0.0, 0.5, 0.186], ["N", 0.1667, 0.8333, 0.186], ["N", 0.0, 0.0, 0.186], ["N", 0.1667, 0.3333, 0.186], ["N", 0.3333, 0.6667, 0.186], ["N", 0.3333, 0.1667, 0.186], ["N", 0.5, 0.5, 0.186], ["N", 0.6667, 0.8333, 0.186], ["N", 0.5, 0.0, 0.186], ["N", 0.6667, 0.3333, 0.186], ["N", 0.8333, 0.6667, 0.186], ["N", 0.8333, 0.1667, 0.186], ["Ga", 0.0, 0.5, 0.2292], ["Ga", 0.1667, 0.8333, 0.2292], ["Ga", 0.0, 0.0, 0.2292], ["Ga", 0.1667, 0.3333, 0.2292], ["Ga", 0.3333, 0.6667, 0.2292], ["Ga", 0.3333, 0.1667, 0.2292], ["Ga", 0.5, 0.5, 0.2292], ["Ga", 0.6667, 0.8333, 0.2292], ["Ga", 0.5, 0.0, 0.2292], ["Ga", 0.6667, 0.3333, 0.2292], ["Ga", 0.8333, 0.6667, 0.2292], ["Ga", 0.8333, 0.1667, 0.2292], ["N", 0.1667, 0.6667, 0.2433], ["N", 0.3333, 1.0, 0.2433], ["N", 0.1667, 0.1667, 0.2433], ["N", 0.3333, 0.5, 0.2433], ["N", 0.5, 0.8333, 0.2433], ["N", 0.5, 0.3333, 0.2433], ["N", 0.6667, 0.6667, 0.2433], ["N", 0.8333, 1.0, 0.2433], ["N", 0.6667, 0.1667, 0.2433], ["N", 0.8333, 0.5, 0.2433], ["N", 0.0, 0.8333, 0.2433], ["N", 1.0, 0.3333, 0.2433], ["H", 0.3333, 1.0, 0.2658], ["H", 0.1667, 0.1667, 0.2658], ["H", 0.3333, 0.5, 0.2658], ["H", 0.5, 0.8333, 0.2658], ["H", 0.6667, 0.6667, 0.2658], ["H", 0.6667, 0.1667, 0.2658], ["H", 0.8333, 0.5, 0.2658], ["H", 0.0, 0.8333, 0.2658], ["H", 1.0, 0.3333, 0.2658], ["O", 0.599, 0.3798, 0.8438], ["Y", 0.1749, 0.4762, 0.681], ["Y", 0.0928, 0.4413, 0.9359], ["Y", 0.4364, 0.7796, 0.9314], ["Ta", 0.1416, 0.826, 0.6989], ["Ta", 0.9337, 0.7271, 0.8718], ["O", 0.1136, 0.8672, 0.8671], ["Ta", 0.7388, 0.878, 0.7609], ["O", 0.974, 0.9955, 0.9596], ["O", 0.2162, 0.2891, 0.7644], ["O", 0.7672, 0.2907, 0.8882], ["Y", 0.5014, 0.1519, 0.6894], ["Y", 0.7398, 0.131, 0.9239], ["O", 0.0176, 0.2311, 0.8114], ["O", 0.9128, 0.535, 0.7756], ["O", 0.4022, 0.529, 0.7895], ["O", 0.5349, 0.6853, 0.9013], ["O", 0.7654, 0.0757, 0.8497], ["O", 0.2418, 0.0308, 0.7063], ["O", 0.1925, 0.3405, 0.9583], ["Y", 0.1725, 0.6054, 0.7423], ["O", 0.3658, 0.1932, 0.9627], ["O", 0.2341, 0.138, 0.908], ["O", 0.9934, 0.4758, 0.6599], ["O", 0.7203, 0.5151, 0.7261], ["O", 0.0167, 0.6359, 0.7135], ["O", 0.6869, 0.8543, 0.7201], ["O", 0.2583, 0.568, 0.9027], ["O", 0.4243, 0.767, 0.856], ["O", 0.5, 0.9871, 0.6638], ["Ta", 0.3497, 0.9456, 0.7653], ["O", 0.3438, 0.1635, 0.657], ["O", 0.665, 0.2285, 0.7952], ["Ta", 0.0039, 0.7043, 0.9395], ["O", 0.5372, 0.5243, 0.9582], ["O", 0.8307, 0.6785, 0.6611], ["Ta", 0.2659, 0.2071, 0.8661], ["O", 0.5347, 0.3764, 0.777], ["O", 0.7612, 0.9529, 0.9085], ["O", 0.9398, 0.8119, 0.9145], ["O", 0.6218, 0.817, 0.9603], ["O", 0.2842, 0.6377, 0.9611], ["O", 0.0217, 0.6338, 0.9036], ["Y", 0.4818, 0.7956, 0.6901], ["O", 0.8112, 0.081, 0.7568], ["Y", 0.6885, 0.3343, 0.7537], ["Y", 0.4319, 0.4597, 0.7431], ["O", 0.0753, 0.1356, 0.8653], ["O", 0.488, 0.0752, 0.74], ["Y", 0.8207, 0.4899, 0.6848], ["O", 0.1495, 0.8142, 0.6589], ["O", 0.3475, 0.5812, 0.718], ["O", 0.7501, 0.5601, 0.8946], ["O", 0.998, 0.5481, 0.9611], ["O", 0.145, 0.5051, 0.7885], ["O", 0.9031, 0.625, 0.8352], ["Ta", 0.3761, 0.5762, 0.8712], ["O", 0.8349, 0.8118, 0.8607], ["O", 0.3349, 0.6552, 0.6578], ["Y", 0.8478, 0.883, 0.6806], ["O", 0.1709, 0.8492, 0.957], ["Y", 0.9989, 0.0486, 0.9153], ["Y", 0.1282, 0.0571, 0.7482], ["O", 0.5208, 0.274, 0.9102], ["Y", 0.8917, 0.6946, 0.7484], ["Y", 0.392, 0.7109, 0.807], ["Y", 0.3744, 0.3539, 0.9343], ["Ta", 0.6585, 0.374, 0.8824], ["Y", 0.4624, 0.1987, 0.8106], ["O", 0.5141, 0.0096, 0.9561], ["O", 0.4123, 0.9634, 0.8069], ["Y", 0.6056, 0.548, 0.8092], ["O", 0.2948, 0.8044, 0.7098], ["O", 0.0462, 0.3996, 0.7201], ["Ta", 0.2036, 0.1724, 0.6819], ["O", 0.921, 0.9103, 0.7675], ["O", 0.0488, 0.1257, 0.7091], ["O", 0.9771, 0.2447, 0.9092], ["O", 0.2967, 0.0831, 0.7778], ["O", 0.6418, 0.3302, 0.6596], ["O", 0.538, 0.6318, 0.8434], ["O", 0.8507, 0.2392, 0.9612], ["Y", 0.6698, 0.8605, 0.8637], ["O", 0.3635, 0.1129, 0.8559], ["O", 0.6438, 0.8809, 0.7967], ["Y", 0.7082, 0.7233, 0.9321], ["Y", 0.9601, 0.2566, 0.8613], ["O", 0.3656, 0.393, 0.8836], ["Y", 0.3133, 0.8894, 0.8552], ["Y", 0.775, 0.1248, 0.8029], ["O", 0.1523, 0.8359, 0.7539], ["Y", 0.3569, 0.0463, 0.9299], ["O", 0.405, 0.9218, 0.9009], ["O", 0.8474, 0.1232, 0.665], ["O", 0.3652, 0.7774, 0.7648], ["O", 0.193, 0.3138, 0.6576], ["O", 0.3462, 0.2985, 0.7083], ["O", 0.0487, 0.0146, 0.6571], ["Ta", 0.2011, 0.3605, 0.8006], ["O", 0.6443, 0.8055, 0.6595], ["O", 0.8382, 0.664, 0.9615], ["O", 0.1826, 0.7064, 0.8244], ["O", 0.2983, 0.2814, 0.8252], ["Ta", 0.0094, 0.5552, 0.8121], ["O", 0.7265, 0.2692, 0.7109], ["O", 0.9264, 0.3937, 0.8328], ["Y", 0.8776, 0.1931, 0.7113], ["O", 0.9778, 0.8478, 0.7127], ["O", 0.6838, 0.6794, 0.7686], ["O", 0.2381, 0.4775, 0.8416]]}, "structure_after_r2scan": {"lattice_angstrom": [[9.567, 5.524, 0.0], [-9.567, 5.524, 0.0], [0.0, 0.0, 45.322]], "sites_fractional": [["Ga", 0.9975, 0.4929, 0.6197], ["Ga", 0.164, 0.8273, 0.6188], ["Ga", 0.0061, 0.9978, 0.6172], ["Ga", 0.166, 0.324, 0.6165], ["Ga", 0.3325, 0.6652, 0.618], ["Ga", 0.3337, 0.1604, 0.6167], ["Ga", 0.4999, 0.4959, 0.6116], ["Ga", 0.6603, 0.8265, 0.6195], ["Ga", 0.5005, 0.9946, 0.6221], ["Ga", 0.6646, 0.328, 0.6196], ["Ga", 0.8335, 0.6651, 0.621], ["Ga", 0.8343, 0.1557, 0.6253], ["N", 0.1637, 0.6607, 0.6047], ["N", 0.3343, 0.9929, 0.6052], ["N", 0.1697, 0.1628, 0.6027], ["N", 0.332, 0.496, 0.6042], ["N", 0.4985, 0.8313, 0.6047], ["N", 0.4994, 0.329, 0.6036], ["N", 0.6666, 0.6632, 0.6045], ["N", 0.833, 0.9928, 0.6061], ["N", 0.6693, 0.1612, 0.6073], ["N", 0.8316, 0.497, 0.6058], ["N", 0.999, 0.8278, 0.6043], ["N", 0.9974, 0.3239, 0.606], ["Ga", 0.1656, 0.6658, 0.562], ["Ga", 0.3339, 0.9979, 0.5622], ["Ga", 0.1668, 0.1659, 0.5606], ["Ga", 0.3319, 0.4999, 0.5608], ["Ga", 0.5002, 0.8343, 0.5621], ["Ga", 0.5005, 0.3315, 0.5606], ["Ga", 0.6691, 0.6686, 0.5613], ["Ga", 0.8332, 0.0003, 0.5629], ["Ga", 0.6677, 0.165, 0.5636], ["Ga", 0.8333, 0.5001, 0.5627], ["Ga", 0.9998, 0.8323, 0.5618], ["Ga", 0.9978, 0.3312, 0.5627], ["N", 0.0, 0.5, 0.5476], ["N", 0.1667, 0.8333, 0.5476], ["N", 0.0, 0.0, 0.5476], ["N", 0.1667, 0.3333, 0.5476], ["N", 0.3333, 0.6667, 0.5476], ["N", 0.3333, 0.1667, 0.5476], ["N", 0.5, 0.5, 0.5476], ["N", 0.6667, 0.8333, 0.5476], ["N", 0.5, 0.0, 0.5476], ["N", 0.6667, 0.3333, 0.5476], ["N", 0.8333, 0.6667, 0.5476], ["N", 0.8333, 0.1667, 0.5476], ["Ga", 0.0, 0.5, 0.5045], ["Ga", 0.1667, 0.8333, 0.5045], ["Ga", 0.0, 0.0, 0.5045], ["Ga", 0.1667, 0.3333, 0.5045], ["Ga", 0.3333, 0.6667, 0.5045], ["Ga", 0.3333, 0.1667, 0.5045], ["Ga", 0.5, 0.5, 0.5045], ["Ga", 0.6667, 0.8333, 0.5045], ["Ga", 0.5, 0.0, 0.5045], ["Ga", 0.6667, 0.3333, 0.5045], ["Ga", 0.8333, 0.6667, 0.5045], ["Ga", 0.8333, 0.1667, 0.5045], ["N", 0.1667, 0.6667, 0.4903], ["N", 0.3333, 1.0, 0.4903], ["N", 0.1667, 0.1667, 0.4903], ["N", 0.3333, 0.5, 0.4903], ["N", 0.5, 0.8333, 0.4903], ["N", 0.5, 0.3333, 0.4903], ["N", 0.6667, 0.6667, 0.4903], ["N", 0.8333, 1.0, 0.4903], ["N", 0.6667, 0.1667, 0.4903], ["N", 0.8333, 0.5, 0.4903], ["N", 0.0, 0.8333, 0.4903], ["N", 1.0, 0.3333, 0.4903], ["Ga", 0.1667, 0.6667, 0.4472], ["Ga", 0.3333, 1.0, 0.4472], ["Ga", 0.1667, 0.1667, 0.4472], ["Ga", 0.3333, 0.5, 0.4472], ["Ga", 0.5, 0.8333, 0.4472], ["Ga", 0.5, 0.3333, 0.4472], ["Ga", 0.6667, 0.6667, 0.4472], ["Ga", 0.8333, 1.0, 0.4472], ["Ga", 0.6667, 0.1667, 0.4472], ["Ga", 0.8333, 0.5, 0.4472], ["Ga", 0.0, 0.8333, 0.4472], ["Ga", 1.0, 0.3333, 0.4472], ["N", 0.0, 0.5, 0.433], ["N", 0.1667, 0.8333, 0.433], ["N", 0.0, 0.0, 0.433], ["N", 0.1667, 0.3333, 0.433], ["N", 0.3333, 0.6667, 0.433], ["N", 0.3333, 0.1667, 0.433], ["N", 0.5, 0.5, 0.433], ["N", 0.6667, 0.8333, 0.433], ["N", 0.5, 0.0, 0.433], ["N", 0.6667, 0.3333, 0.433], ["N", 0.8333, 0.6667, 0.433], ["N", 0.8333, 0.1667, 0.433], ["Ga", 0.0, 0.5, 0.3899], ["Ga", 0.1667, 0.8333, 0.3899], ["Ga", 0.0, 0.0, 0.3899], ["Ga", 0.1667, 0.3333, 0.3899], ["Ga", 0.3333, 0.6667, 0.3899], ["Ga", 0.3333, 0.1667, 0.3899], ["Ga", 0.5, 0.5, 0.3899], ["Ga", 0.6667, 0.8333, 0.3899], ["Ga", 0.5, 0.0, 0.3899], ["Ga", 0.6667, 0.3333, 0.3899], ["Ga", 0.8333, 0.6667, 0.3899], ["Ga", 0.8333, 0.1667, 0.3899], ["N", 0.1667, 0.6667, 0.3757], ["N", 0.3333, 1.0, 0.3757], ["N", 0.1667, 0.1667, 0.3757], ["N", 0.3333, 0.5, 0.3757], ["N", 0.5, 0.8333, 0.3757], ["N", 0.5, 0.3333, 0.3757], ["N", 0.6667, 0.6667, 0.3757], ["N", 0.8333, 1.0, 0.3757], ["N", 0.6667, 0.1667, 0.3757], ["N", 0.8333, 0.5, 0.3757], ["N", 0.0, 0.8333, 0.3757], ["N", 1.0, 0.3333, 0.3757], ["H", 0.3333, 1.0, 0.3532], ["H", 0.1667, 0.1667, 0.3532], ["H", 0.3333, 0.5, 0.3532], ["H", 0.5, 0.8333, 0.3532], ["H", 0.6667, 0.6667, 0.3532], ["H", 0.6667, 0.1667, 0.3532], ["H", 0.8333, 0.5, 0.3532], ["H", 0.0, 0.8333, 0.3532], ["H", 1.0, 0.3333, 0.3532], ["Ga", 0.0002, 0.5081, 0.0017], ["Ga", 0.1697, 0.8405, 0.0006], ["Ga", 0.9968, 0.0043, 0.9984], ["Ga", 0.1731, 0.3367, 0.9989], ["Ga", 0.3276, 0.6651, 1.0], ["Ga", 0.3346, 0.1723, 0.0016], ["Ga", 0.5074, 0.5114, 0.9984], ["Ga", 0.6615, 0.8389, 0.9991], ["Ga", 0.5023, 0.003, 0.9971], ["Ga", 0.665, 0.3351, 0.0071], ["Ga", 0.8324, 0.6717, 0.0025], ["Ga", 0.8386, 0.1782, 0.9983], ["N", 0.1653, 0.6734, 0.0152], ["N", 0.3373, 0.0047, 0.0135], ["N", 0.1655, 0.1684, 0.0142], ["N", 0.338, 0.5033, 0.0139], ["N", 0.4942, 0.8358, 0.0139], ["N", 0.5022, 0.3422, 0.0151], ["N", 0.6689, 0.6756, 0.0146], ["N", 0.83, 0.0069, 0.0132], ["N", 0.6662, 0.1683, 0.0139], ["N", 0.8317, 0.5028, 0.0153], ["N", 0.0021, 0.8386, 0.0141], ["N", 0.0073, 0.3429, 0.0135], ["Ga", 0.1674, 0.6681, 0.0576], ["Ga", 0.3345, 0.0001, 0.0568], ["Ga", 0.1655, 0.1667, 0.057], ["Ga", 0.3339, 0.5002, 0.0567], ["Ga", 0.4991, 0.8336, 0.0566], ["Ga", 0.4989, 0.335, 0.0581], ["Ga", 0.666, 0.6679, 0.0573], ["Ga", 0.8327, 0.0005, 0.0563], ["Ga", 0.6663, 0.1643, 0.0575], ["Ga", 0.8345, 0.5014, 0.0586], ["Ga", 0.0012, 0.8352, 0.0571], ["Ga", 0.0016, 0.3342, 0.0567], ["N", 0.0, 0.5, 0.0714], ["N", 0.1667, 0.8333, 0.0714], ["N", 0.0, 0.0, 0.0714], ["N", 0.1667, 0.3333, 0.0714], ["N", 0.3333, 0.6667, 0.0714], ["N", 0.3333, 0.1667, 0.0714], ["N", 0.5, 0.5, 0.0714], ["N", 0.6667, 0.8333, 0.0714], ["N", 0.5, 0.0, 0.0714], ["N", 0.6667, 0.3333, 0.0714], ["N", 0.8333, 0.6667, 0.0714], ["N", 0.8333, 0.1667, 0.0714], ["Ga", 0.0, 0.5, 0.1146], ["Ga", 0.1667, 0.8333, 0.1146], ["Ga", 0.0, 0.0, 0.1146], ["Ga", 0.1667, 0.3333, 0.1146], ["Ga", 0.3333, 0.6667, 0.1146], ["Ga", 0.3333, 0.1667, 0.1146], ["Ga", 0.5, 0.5, 0.1146], ["Ga", 0.6667, 0.8333, 0.1146], ["Ga", 0.5, 0.0, 0.1146], ["Ga", 0.6667, 0.3333, 0.1146], ["Ga", 0.8333, 0.6667, 0.1146], ["Ga", 0.8333, 0.1667, 0.1146], ["N", 0.1667, 0.6667, 0.1287], ["N", 0.3333, 1.0, 0.1287], ["N", 0.1667, 0.1667, 0.1287], ["N", 0.3333, 0.5, 0.1287], ["N", 0.5, 0.8333, 0.1287], ["N", 0.5, 0.3333, 0.1287], ["N", 0.6667, 0.6667, 0.1287], ["N", 0.8333, 1.0, 0.1287], ["N", 0.6667, 0.1667, 0.1287], ["N", 0.8333, 0.5, 0.1287], ["N", 0.0, 0.8333, 0.1287], ["N", 1.0, 0.3333, 0.1287], ["Ga", 0.1667, 0.6667, 0.1719], ["Ga", 0.3333, 1.0, 0.1719], ["Ga", 0.1667, 0.1667, 0.1719], ["Ga", 0.3333, 0.5, 0.1719], ["Ga", 0.5, 0.8333, 0.1719], ["Ga", 0.5, 0.3333, 0.1719], ["Ga", 0.6667, 0.6667, 0.1719], ["Ga", 0.8333, 1.0, 0.1719], ["Ga", 0.6667, 0.1667, 0.1719], ["Ga", 0.8333, 0.5, 0.1719], ["Ga", 0.0, 0.8333, 0.1719], ["Ga", 1.0, 0.3333, 0.1719], ["N", 0.0, 0.5, 0.186], ["N", 0.1667, 0.8333, 0.186], ["N", 0.0, 0.0, 0.186], ["N", 0.1667, 0.3333, 0.186], ["N", 0.3333, 0.6667, 0.186], ["N", 0.3333, 0.1667, 0.186], ["N", 0.5, 0.5, 0.186], ["N", 0.6667, 0.8333, 0.186], ["N", 0.5, 0.0, 0.186], ["N", 0.6667, 0.3333, 0.186], ["N", 0.8333, 0.6667, 0.186], ["N", 0.8333, 0.1667, 0.186], ["Ga", 0.0, 0.5, 0.2292], ["Ga", 0.1667, 0.8333, 0.2292], ["Ga", 0.0, 0.0, 0.2292], ["Ga", 0.1667, 0.3333, 0.2292], ["Ga", 0.3333, 0.6667, 0.2292], ["Ga", 0.3333, 0.1667, 0.2292], ["Ga", 0.5, 0.5, 0.2292], ["Ga", 0.6667, 0.8333, 0.2292], ["Ga", 0.5, 0.0, 0.2292], ["Ga", 0.6667, 0.3333, 0.2292], ["Ga", 0.8333, 0.6667, 0.2292], ["Ga", 0.8333, 0.1667, 0.2292], ["N", 0.1667, 0.6667, 0.2433], ["N", 0.3333, 1.0, 0.2433], ["N", 0.1667, 0.1667, 0.2433], ["N", 0.3333, 0.5, 0.2433], ["N", 0.5, 0.8333, 0.2433], ["N", 0.5, 0.3333, 0.2433], ["N", 0.6667, 0.6667, 0.2433], ["N", 0.8333, 1.0, 0.2433], ["N", 0.6667, 0.1667, 0.2433], ["N", 0.8333, 0.5, 0.2433], ["N", 0.0, 0.8333, 0.2433], ["N", 1.0, 0.3333, 0.2433], ["H", 0.3333, 1.0, 0.2658], ["H", 0.1667, 0.1667, 0.2658], ["H", 0.3333, 0.5, 0.2658], ["H", 0.5, 0.8333, 0.2658], ["H", 0.6667, 0.6667, 0.2658], ["H", 0.6667, 0.1667, 0.2658], ["H", 0.8333, 0.5, 0.2658], ["H", 0.0, 0.8333, 0.2658], ["H", 1.0, 0.3333, 0.2658], ["O", 0.5943, 0.3779, 0.8437], ["Y", 0.1707, 0.4739, 0.6814], ["Y", 0.0873, 0.4389, 0.9358], ["Y", 0.4331, 0.7786, 0.931], ["Ta", 0.1347, 0.8253, 0.6992], ["Ta", 0.9265, 0.7207, 0.8725], ["O", 0.1038, 0.863, 0.8663], ["Ta", 0.7308, 0.878, 0.7614], ["O", 0.9773, 0.9976, 0.9594], ["O", 0.2144, 0.2872, 0.7637], ["O", 0.7686, 0.2948, 0.8876], ["Y", 0.4969, 0.1505, 0.6883], ["Y", 0.7411, 0.1301, 0.922], ["O", 0.0192, 0.2194, 0.8107], ["O", 0.9139, 0.5446, 0.7769], ["O", 0.3955, 0.5283, 0.7891], ["O", 0.5282, 0.6817, 0.9007], ["O", 0.7691, 0.0738, 0.85], ["O", 0.2334, 0.0313, 0.7062], ["O", 0.1894, 0.3404, 0.9581], ["Y", 0.1636, 0.6022, 0.7426], ["O", 0.3652, 0.1935, 0.9625], ["O", 0.2313, 0.1363, 0.9081], ["O", 0.9909, 0.4759, 0.6597], ["O", 0.7117, 0.5083, 0.7259], ["O", 0.0099, 0.6352, 0.7138], ["O", 0.6804, 0.8559, 0.7203], ["O", 0.2521, 0.5652, 0.903], ["O", 0.4153, 0.762, 0.8558], ["O", 0.4956, 0.9853, 0.6632], ["Ta", 0.3412, 0.9453, 0.7648], ["O", 0.3385, 0.1618, 0.6568], ["O", 0.6547, 0.2216, 0.794], ["Ta", 1.0, 0.7036, 0.94], ["O", 0.533, 0.5213, 0.9581], ["O", 0.8271, 0.6765, 0.6611], ["Ta", 0.2642, 0.2048, 0.8661], ["O", 0.525, 0.3718, 0.7767], ["O", 0.7579, 0.9471, 0.9076], ["O", 0.9346, 0.8094, 0.9143], ["O", 0.6199, 0.8151, 0.9598], ["O", 0.2823, 0.6375, 0.961], ["O", 0.0166, 0.6313, 0.9044], ["Y", 0.4759, 0.7937, 0.6901], ["O", 0.8053, 0.0808, 0.7571], ["Y", 0.669, 0.3201, 0.7526], ["Y", 0.4298, 0.4629, 0.7427], ["O", 0.0737, 0.1303, 0.8648], ["O", 0.4794, 0.081, 0.7397], ["Y", 0.8166, 0.4863, 0.685], ["O", 0.1449, 0.8145, 0.6591], ["O", 0.3387, 0.5809, 0.7181], ["O", 0.7419, 0.5571, 0.8961], ["O", 0.995, 0.5471, 0.9614], ["O", 0.1372, 0.496, 0.7882], ["O", 0.9024, 0.5984, 0.8403], ["Ta", 0.3667, 0.5714, 0.8709], ["O", 0.8194, 0.7915, 0.8579], ["O", 0.3305, 0.6522, 0.6578], ["Y", 0.8431, 0.8832, 0.6807], ["O", 0.1685, 0.8488, 0.9571], ["Y", 0.9966, 0.0461, 0.9149], ["Y", 0.1173, 0.053, 0.7488], ["O", 0.5168, 0.2701, 0.9094], ["Y", 0.8793, 0.6904, 0.7482], ["Y", 0.3883, 0.7137, 0.8064], ["Y", 0.3698, 0.3518, 0.934], ["Ta", 0.6562, 0.3739, 0.8822], ["Y", 0.456, 0.1945, 0.8106], ["O", 0.5103, 0.0063, 0.9558], ["O", 0.4018, 0.9582, 0.8066], ["Y", 0.5937, 0.5424, 0.8088], ["O", 0.29, 0.8065, 0.7096], ["O", 0.037, 0.3979, 0.72], ["Ta", 0.1992, 0.1717, 0.6822], ["O", 0.9106, 0.9054, 0.768], ["O", 0.0435, 0.1258, 0.7092], ["O", 0.9748, 0.2414, 0.9086], ["O", 0.2864, 0.0789, 0.7784], ["O", 0.6383, 0.3294, 0.6591], ["O", 0.5237, 0.625, 0.8426], ["O", 0.847, 0.235, 0.9603], ["Y", 0.665, 0.8557, 0.8627], ["O", 0.3579, 0.1074, 0.8556], ["O", 0.6364, 0.8795, 0.7972], ["Y", 0.7012, 0.7172, 0.9313], ["Y", 0.9678, 0.2587, 0.8602], ["O", 0.362, 0.3909, 0.8836], ["Y", 0.3026, 0.8824, 0.8549], ["Y", 0.7776, 0.1315, 0.8036], ["O", 0.1463, 0.8389, 0.7526], ["Y", 0.356, 0.0461, 0.9295], ["O", 0.3949, 0.9154, 0.9007], ["O", 0.8435, 0.1225, 0.6648], ["O", 0.3559, 0.7764, 0.7643], ["O", 0.1875, 0.3123, 0.6574], ["O", 0.3429, 0.3049, 0.7071], ["O", 0.0428, 0.0147, 0.6572], ["Ta", 0.1992, 0.3562, 0.8001], ["O", 0.6401, 0.8049, 0.6594], ["O", 0.8339, 0.6637, 0.9617], ["O", 0.1758, 0.6987, 0.8239], ["O", 0.3003, 0.2837, 0.8254], ["Ta", 0.0032, 0.5428, 0.8122], ["O", 0.7198, 0.2649, 0.7099], ["O", 0.9092, 0.3651, 0.8275], ["Y", 0.8712, 0.1903, 0.7113], ["O", 0.9701, 0.847, 0.7131], ["O", 0.6715, 0.6753, 0.7676], ["O", 0.22, 0.464, 0.8431]]}, "definitions": "The barrier for holes is the channel's valence edge less the insulator's, and that for electrons is the insulator's conduction edge less the channel's. By our own rule, the glass's valence edge passes over one filled level for every 20 anions, which in oxides usually puts it 0.2 to 0.7 eV under the highest, and with nitrogen can put it further. Its conduction edge passes over up to as many empty levels that are spread over fewer than ten atoms.", "run_times": ["r²SCAN and HSE06 on the channel's crystal (4 atoms): 11 s on 16 vCPUs (Intel Xeon).", "melt, quench and vibrations of the glass with PET-MAD, 6 runs (101 atoms): 1,270 to 1,423 s each on 4 vCPUs (AMD EPYC).", "r²SCAN relaxation of the glass in the DFT code, 6 runs (101 atoms): 115 to 1,038 s each on 16 vCPUs (AMD EPYC, Intel Xeon).", "levels of the glass in the DFT code, once with HSE06 and twice with dielectric-dependent PBE0, 6 runs (101 atoms): 307 to 433 s each on 16 vCPUs (Intel Xeon).", "melt and quench of the insulator on the channel with PET-MAD, 10 runs (278 atoms): 794 to 2,081 s each on 16 vCPUs (AMD EPYC, Intel Xeon).", "r²SCAN relaxation of the stack in the DFT code, 10 runs (368 atoms): 452 to 675 s each on 16 vCPUs (AMD EPYC, Intel Xeon)."]}